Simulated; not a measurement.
{"formula": "AuAlBi", "space_group": "P4/nmm", "property": "Bader charges", "method": {"name": "r²SCAN, with Bader's analysis of the density", "program": "our DFT code", "known_error": "In our tests on over 100 crystals, our DFT code's and VASP's mean charges of an element differed by 0.01 e in the median, and by about 0.3 e at most, in perchlorates, where our DFT code's match a calculation with all the electrons."}, "notes": ["A Bader charge is not an oxidation state: in a salt it's usually smaller, and in an alloy it also counts how the atoms share the space.", "Our own script averages the atoms' charges, and gives any maximum of the density on a bond between two like atoms of a non-metal or metalloid to those atoms.", "Electrons between the atoms, as in an electride, count as an atom's unless the density has a maximum there.", "The values leave out spin–orbit coupling."], "structure": {"origin_choice": 2, "cell": {"a": 4.239, "c": 7.341}, "sites": [["Au", "2c", 0.25, 0.25, 0.2034], ["Al", "2a", 0.75, 0.25, 0], ["Bi", "2c", 0.25, 0.25, 0.6174]], "relaxed_in": "r²SCAN", "starting_structure": "a calculated one from the Alexandria database"}, "values": {"mean_charges_e": {"Au": -2.06, "Al": 1.82, "Bi": 0.24}, "mean_basin_volumes_Å3": {"Au": 30.2, "Al": 8.0, "Bi": 27.8}}, "ground_state": {"method": "r²SCAN", "program": "our DFT code", "energy_above_hull_meV_per_atom": 126, "magnetic_order": "none"}, "run_times": {"this_property": ["Our DFT code, r²SCAN single point with Bader charges (6 atoms, 648 k-points): 13 s on 4 vCPUs (AMD EPYC)."]}}